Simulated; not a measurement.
{"material": "amorphous Zr₈₁Y₁₉ oxide", "nominal_atomic_percent": {"O": 65.58, "Y": 6.54, "Zr": 27.88}, "how_its_cells_were_made": "The learned potential PET-MAD-S 1.6 cooled 6 melts of about 99 atoms (starting temperature 3500 to 4100 K) at 78 to 250 K/ps, with its pressure corrected to DFT's, to 45% of their starting temperature, and then to 300 K in a few ps. VASP, in r²SCAN+rVV10 without spin, then relaxed each glass's atoms and volume at 0 K. Springs kept the hot anions from pairing. So fast a quench leaves more disorder than a real glass has, and the composition may really crystallise or unmix.", "cell": "Number 5 of 6. One cell's values scatter about the glass's.", "atoms_in_the_cell": {"O": 65, "Y": 6, "Zr": 28}, "structure": {"method": "A learned potential's quench, last relaxed in r²SCAN+rVV10 by our DFT code.", "cubic_cell_side_angstrom": 10.816, "positions_angstrom": {"O": [[6.54, 10.36, 8.79], [0.67, 2.51, 2.51], [9.01, 1.49, 10.16], [3.88, 10.65, 1.71], [9.1, 7.59, 2.24], [10.19, 0.39, 7.26], [5.87, 2.03, 8.72], [8.23, 9.63, 5.85], [0.51, 4.59, 0.44], [2.1, 0.8, 3.74], [8.59, 4.15, 5.68], [0.42, 9.02, 8.54], [8.09, 6.86, 5.34], [2.61, 7.81, 0.12], [3.75, 9.42, 4.1], [1.82, 10.46, 10.57], [5.71, 1.94, 0.68], [0.12, 7.19, 0.37], [10.0, 1.7, 4.48], [6.15, 6.97, 3.58], [5.19, 7.89, 1.12], [0.37, 6.11, 5.9], [8.75, 5.72, 10.69], [2.49, 7.02, 8.54], [8.17, 5.06, 2.94], [6.79, 10.32, 0.6], [7.62, 1.58, 2.4], [3.3, 1.86, 8.82], [2.99, 10.11, 7.54], [3.15, 7.04, 5.86], [2.37, 1.77, 6.07], [10.64, 5.55, 8.86], [9.25, 10.18, 2.85], [2.68, 4.51, 9.15], [7.62, 7.75, 9.62], [3.3, 4.21, 6.66], [4.26, 9.77, 9.74], [0.62, 5.64, 2.89], [5.37, 4.61, 8.61], [5.76, 5.04, 0.56], [5.62, 9.13, 6.15], [0.5, 2.52, 9.21], [5.6, 6.4, 6.21], [3.16, 5.28, 0.93], [7.7, 5.54, 7.9], [4.74, 0.79, 6.27], [1.38, 9.0, 2.43], [0.36, 3.32, 6.39], [5.38, 7.2, 8.88], [6.02, 3.86, 5.91], [7.48, 3.58, 10.02], [5.51, 4.4, 3.28], [9.3, 3.37, 1.29], [2.83, 2.54, 1.0], [9.37, 7.61, 7.52], [7.47, 1.6, 6.45], [10.16, 8.36, 4.65], [9.04, 3.32, 8.01], [1.31, 9.36, 5.7], [3.43, 7.03, 3.11], [6.66, 9.83, 3.61], [9.58, 9.36, 10.51], [0.01, 0.43, 1.19], [2.56, 3.78, 3.89], [5.49, 1.35, 3.97]], "Y": [[4.35, 2.98, 4.99], [7.12, 3.57, 1.61], [7.1, 7.79, 7.2], [10.74, 0.29, 9.56], [4.32, 3.33, 10.23], [1.34, 7.29, 4.45]], "Zr": [[10.27, 9.23, 6.53], [7.06, 5.23, 4.7], [1.15, 2.49, 4.58], [5.95, 8.84, 10.24], [2.39, 9.0, 9.17], [3.26, 8.69, 1.83], [8.3, 8.47, 3.94], [2.03, 0.85, 1.59], [9.71, 3.63, 10.01], [6.8, 5.74, 9.72], [3.94, 5.91, 7.5], [9.76, 5.65, 1.74], [1.97, 3.06, 7.83], [6.49, 0.06, 5.41], [9.75, 5.43, 6.89], [6.94, 3.5, 7.64], [10.36, 9.12, 1.53], [2.83, 10.58, 5.46], [4.95, 6.03, 2.13], [1.84, 4.16, 2.0], [5.85, 0.4, 2.25], [4.71, 7.77, 4.88], [9.67, 7.51, 9.58], [9.42, 2.07, 6.43], [4.59, 0.39, 8.25], [1.76, 6.02, 10.24], [7.1, 1.12, 10.12], [9.59, 1.43, 2.46]]}}, "density": {"method": "The volume that VASP's r²SCAN+rVV10 gave after the learned potential's quench.", "known_error": "It was 4% from the measured density (root mean square) in 45 oxide glasses and dense films.", "g_per_cm3": 5.42}, "thermal_conductivity": {"method": "Calculated by the harmonic theory of Allen and Feldman, in r²SCAN+rVV10 without spin, by our plane-wave PAW DFT code. That relaxed the cell's atoms again at its volume, to 0.003 eV/Å, and found its force constants by perturbation theory, at 500 eV and Γ. They were interpolated to 4×4×4 wavevectors, with the long-ranged forces of the Born charges. A mode's diffusivity sums its couplings to the others by the heat flux, and we gave that sum's delta function a Gaussian's standard deviation of 1.1 meV, which is four spacings of the lower half of the modes. The modes have Bose–Einstein statistics, and the structure is frozen at every temperature. Anharmonicity, the long free paths of sound waves, any electrons' heat and a film's interfaces are left out.", "known_error": "It usually reads low, and it failed its check on films. For about 55 bulk oxide glasses at room temperature, it gave a median 0.8 of the measured value, and 0.65 to 1.1 for eight in ten. About a quarter of those were measured as diffusivities, which we multiplied by our own heat capacities. For 19 oxide and nitride films the median was 0.8 too, but that range was 0.5 to 1.6, and it predicted the changes between one laboratory's films no better than assuming none. In–Zn and In–Ga–Zn oxides read 0.45 to 0.75, and no oxide of Hf or Zr could be checked. Other temperatures are nearly unchecked, and the cold values can be much lower still, as Si₃N₄'s was at 100 K.", "at_300_k_w_per_m_k": 1.01, "along_x_y_and_z_at_300_k_w_per_m_k": [1.01, 1.0, 1.03], "by_temperature_w_per_m_k": {"100 K": 0.495, "150 K": 0.702, "200 K": 0.846, "250 K": 0.945, "300 K": 1.01, "400 K": 1.1, "500 K": 1.14, "600 K": 1.17}}, "dielectric_response": {"method": "Perturbation theory in r²SCAN+rVV10 by our DFT code, on a shifted 2×2×2 mesh, with the ions' part from the harmonic modes at Γ. One soft mode can dominate that part in a cell.", "known_error": "These weren't themselves checked against measurements. In 356 oxide cells both constants were a median 2% above those of a method in VASP, whose static constant erred by about 25% against measured oxides. That one was 1.6 to 1.8 times too high for five of nine films with much La or Zr, and only 0.4 to 0.6 of the four highest measured constants, those of Nb₂O₅, SrTa₂O₆, LaLuO₃ and a bismuth borate.", "electronic_dielectric_constant": 4.54, "static_dielectric_constant": 22.1, "mean_born_charges_e": {"O": -2.56, "Y": 3.96, "Zr": 5.09}}, "notes_on_the_results": {"remarks": ["2 of the 6 melts showed Bragg peaks at first, and ended amorphous only when cooled again, faster."]}, "run_times": ["r²SCAN+rVV10 relaxation, perturbation theory with a field and Allen–Feldman sums in our DFT code (99 atoms): 492 s on 16 vCPUs (AMD EPYC)."]}